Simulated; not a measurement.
{"formula": "Nb3MoO8", "space_group": "Cm", "property": "phonon spectrum", "method": {"name": "harmonic phonons by finite displacements in r²SCAN+U", "program": "Our DFT code for the forces and phonopy 4.13 for the interpolation, with our own scripts for the force constants and sums", "known_error": "In our tests of r²SCAN, 11 of 136 crystals with a measured structure had an imaginary mode, and in 7 crystals whose lowest mode was at 20i to 73i cm⁻¹, VASP's lay within 9 cm⁻¹ of it."}, "notes": ["The force constants are from frozen waves at 8 distinct wavevectors, on a superlattice that is at least 8 Å across.", "Its magnetic state has less symmetry than its space group, as has any distortion that comes with it, which can split modes, and where it makes two kinds of one named point, the softer is listed.", "The LO–TO splitting is from Born charges and ε∞ found by perturbation theory in our DFT code with PBEsol+U, on the crystal as relaxed in PBEsol+U, with a U of 4.38 eV on Mo and 3.5 eV on Nb, so the longitudinal modes and the highest frequency are less sure than the rest.", "The optical frequencies at Γ are without the shift of the longitudinal modes.", "The zone's boundary is listed only where a wave doubles the cell.", "The dispersion's lines are in the reciprocal axes of the conventional cell, and run from Γ up to the wave that doubles the primitive cell. A point with * is interpolated, which is least sure for the lowest branches, and can make a real mode imaginary. At ζ = 0 the longitudinal modes have their shift for that direction. On a superlattice under 10 Å across, a low mode with * can be off by half or more, as one was in our test of HfVGe. The moments make some equivalent directions unlike. Each line is only one of those, and its indices don't say which.", "A negative frequency is an imaginary one.", "Wavevectors q are in the reciprocal axes of the conventional cell.", "The remaining notes are on the crystal's structure and ground state.", "The gap in r²SCAN+U may be too narrow, but a U on Mo or W can also open a gap in a crystal that is really a metal.", "r²SCAN+U can choose the wrong magnetic order, or give one to a crystal that really has none."], "caution": "Some of these results are doubtful; see the notes after them.", "structure": {"cell": {"a": 12.698, "b": 4.034, "c": 6.819, "beta": 107.48}, "sites": [["Nb", "2a", 0, 0, 0], ["Nb", "2a", 0.097, 0, 0.5804], ["Nb", "2a", 0.3037, 0, 0.0141], ["Mo", "2a", 0.4032, 0, 0.6029], ["O", "2a", 0.0596, 0, 0.2875], ["O", "2a", 0.143, 0, 0.9359], ["O", "2a", 0.2506, 0, 0.6647], ["O", "2a", 0.3416, 0, 0.2897], ["O", "2a", 0.4592, 0, 0.9453], ["O", "2a", 0.5668, 0, 0.5879], ["O", "2a", 0.8321, 0, 0.9772], ["O", "2a", 0.9449, 0, 0.6518]], "relaxed_in": "r²SCAN+U (U = 2.7 eV on Mo)", "starting_structure": "a calculated one from the Alexandria database"}, "values": {"has_imaginary_modes": true, "most_imaginary_frequency_cm-1": -210, "most_imaginary_at": "q = (1/2, 1/2, 1/2)", "highest_frequency_cm-1": 876, "optical_frequencies_at_gamma_cm-1": [98, 124, 130, 143, 163, 180, 219, 236, 248, 250, 272, 278, 279, 301, 318, 321, 330, 338, 356, 383, 405, 431, 442, 450, 456, 465, 468, 525, 564, 583, 608, 753, 851], "highest_longitudinal_frequency_at_gamma_cm-1": 876, "frequencies_at_zone_boundary_cm-1": {"q = (1/2, 1/2, 1/2)": [-210, 103, 123, 136, 152, 168, 176, 190, 215, 231, 238, 245, 260, 272, 276, 291, 304, 315, 318, 337, 341, 350, 370, 387, 391, 415, 424, 433, 457, 461, 594, 602, 658, 679, 749, 859], "q = (1/2, 1/2, 0)": [-209, 80, 110, 118, 154, 169, 186, 200, 208, 226, 232, 243, 263, 278, 283, 294, 303, 311, 315, 318, 343, 349, 374, 380, 387, 403, 426, 437, 460, 488, 589, 603, 654, 683, 763, 845], "q = (0, 0, 1/2)": [46, 47, 84, 112, 119, 133, 154, 172, 172, 212, 226, 228, 255, 272, 287, 291, 300, 312, 313, 319, 354, 359, 407, 420, 430, 450, 453, 466, 468, 498, 539, 558, 584, 611, 747, 870], "q = (1, 0, 0)": [51, 82, 84, 92, 133, 150, 159, 167, 190, 212, 228, 234, 248, 258, 275, 277, 289, 296, 313, 321, 341, 371, 378, 423, 436, 444, 458, 467, 469, 516, 534, 566, 584, 608, 779, 854], "q = (1, 0, 1/2)": [71, 77, 102, 111, 128, 138, 160, 166, 178, 204, 233, 241, 252, 255, 268, 284, 287, 303, 312, 321, 340, 373, 376, 416, 419, 447, 456, 464, 470, 524, 545, 562, 586, 611, 750, 869]}, "dispersion_cm-1": {"(ζ, 0, 0)": {"ζ = 0": [0, 0, 0, 98, 125, 130, 143, 163, 181, 223, 236, 248, 250, 272, 278, 279, 305, 320, 324, 331, 343, 356, 383, 405, 439, 445, 451, 464, 466, 500, 562, 577, 583, 633, 793, 858], "ζ = 1/12*": [-6, 7, 18, 98, 125, 131, 143, 163, 181, 223, 236, 248, 250, 272, 278, 279, 305, 320, 323, 331, 342, 355, 383, 406, 438, 446, 451, 464, 466, 500, 562, 577, 583, 633, 793, 857], "ζ = 1/2*": [24, 48, 87, 96, 114, 140, 154, 165, 177, 217, 235, 247, 249, 264, 277, 278, 301, 309, 321, 327, 332, 358, 386, 412, 438, 447, 456, 462, 468, 505, 558, 572, 584, 620, 783, 856], "ζ = 1": [51, 82, 84, 92, 133, 150, 159, 167, 190, 212, 228, 234, 248, 258, 275, 277, 289, 296, 313, 321, 341, 371, 378, 423, 436, 444, 458, 467, 469, 516, 534, 566, 584, 608, 779, 854]}, "(0, ζ, 0)": {"ζ = 0": [0, 0, 0, 99, 124, 130, 149, 167, 180, 219, 239, 248, 254, 272, 278, 280, 301, 319, 330, 333, 338, 356, 383, 405, 431, 443, 456, 456, 468, 525, 557, 580, 608, 695, 753, 851], "ζ = 1/2*": [-134, 71, 115, 124, 157, 161, 188, 203, 212, 221, 236, 239, 260, 272, 287, 297, 303, 307, 314, 320, 342, 348, 376, 378, 387, 413, 428, 445, 463, 480, 588, 597, 655, 681, 764, 845], "ζ = 7/12*": [-140, 75, 115, 132, 157, 161, 189, 206, 209, 227, 234, 240, 254, 269, 284, 295, 298, 303, 314, 323, 338, 349, 375, 382, 396, 418, 428, 443, 465, 485, 573, 596, 651, 674, 768, 845], "ζ = 1": [51, 82, 84, 92, 133, 150, 159, 167, 190, 212, 228, 234, 248, 258, 275, 277, 289, 296, 313, 321, 341, 371, 378, 423, 436, 444, 458, 467, 469, 516, 534, 566, 584, 608, 779, 854]}, "(0, 0, ζ)": {"ζ = 0": [0, 0, 0, 98, 124, 131, 143, 163, 180, 220, 236, 248, 250, 272, 279, 279, 308, 320, 326, 332, 347, 359, 402, 430, 440, 450, 453, 462, 466, 474, 534, 564, 583, 625, 756, 876], "ζ = 1/24*": [-3, 8, 17, 98, 124, 131, 143, 163, 179, 219, 236, 249, 250, 272, 279, 279, 307, 320, 325, 332, 348, 359, 402, 430, 439, 449, 453, 462, 466, 475, 534, 564, 583, 625, 756, 876], "ζ = 1/4*": [27, 32, 92, 98, 119, 132, 138, 167, 170, 215, 231, 247, 254, 271, 282, 290, 299, 311, 317, 326, 355, 359, 405, 423, 433, 448, 454, 464, 467, 489, 536, 561, 584, 619, 752, 872], "ζ = 1/2": [46, 47, 84, 112, 119, 133, 154, 172, 172, 212, 226, 228, 255, 272, 287, 291, 300, 312, 313, 319, 354, 359, 407, 420, 430, 450, 453, 466, 468, 498, 539, 558, 584, 611, 747, 870]}}, "density_of_states": {"bin_width_cm-1": 50, "percent_of_modes": [1, 4, 8, 9, 11, 12, 13, 7, 9, 7, 2, 5, 3, 2, 1, 2, 0, 2], "percent_imaginary": 1.6}, "mean_frequency_cm-1": null, "zero_point_energy_meV_per_atom": null, "vibrational_entropy_J_per_K_mol_atoms": null, "isochoric_heat_capacity_J_per_K_mol_atoms": null}, "ground_state": {"method": "r²SCAN+U", "program": "our DFT code", "energy_above_hull_meV_per_atom": 108, "magnetic_order": "antiferromagnetic", "kind_of_order_is_decided_in_this_method": false}, "notes_on_the_results": {"notes": ["There are imaginary modes at 4 of the 8 wavevectors that were calculated. The lowest calculated mode is 210i cm⁻¹ at q = (1/2, 1/2, 1/2). It has 50% of its kinetic energy on O and 49% on Nb. O moves furthest. So the crystal would distort at 0 K, unless zero-point motion prevents it. Heat can make such a structure stable, which harmonic phonons can't show.", "The sums over the modes don't count as values, since they need every mode to be real. With every imaginary mode, which is 1.6% of all, taken as a real one of the same size, the sums over the zone give a mean frequency of 346 cm⁻¹, a zero-point energy of 64.4 meV per atom, and at 298 K an entropy of 19.5 and a heat capacity of 19.4 J/(K·mol of atoms). The lowest gap in the spectrum runs from 695 to 746 cm⁻¹.", "The forces are those of its calculated antiferromagnetic order at 0 K.", "The remaining notes are on the crystal's structure and ground state.", "Started from a learned potential's guess instead, DFT relaxes the crystal into another form, with space group P1 and 13.73 Å³ per atom, which is 19 meV per atom lower, and which the energy above the hull doesn't count.", "The lowest calculated mixture of competing phases rests on the fitted energy of Mo, with which that metal's compounds are usually off by 0.1 eV for each of its atoms, and seldom by over 0.3. Alloys and other metal-rich compounds of Mo are left out in r²SCAN+U, and one of them might lower the mixture.", "In its magnetic order, a distortion strains the crystal by up to 0.2% and shifts atoms by up to 0.02 Å, which is averaged out in the structure that is given."]}, "run_times": {"this_property": ["Our DFT code, r²SCAN+U single point, 325 runs (spin-polarised): from 32 s (24 atoms, 180 k-points) to 5.0 min (48 atoms, 90 k-points) on 16 vCPUs, summing to 9.9 h.", "Our DFT code, PBEsol+U single point, 3 runs (24 atoms, spin-polarised): from 12 s (36 k-points) to 31 s (150 k-points) on 16 vCPUs (AMD EPYC), summing to 56 s.", "Our DFT code, PBEsol+U single point, 2 runs (24 atoms, 3×3×3 k-mesh, spin-polarised, light settings): 18 to 20 s each on 4 vCPUs (AMD EPYC).", "Our DFT code, PBEsol+U search for the lowest filling of the orbitals, 2 runs (24 atoms, 8 k-points, spin-polarised, light settings): 14 to 61 s each on 4 vCPUs (AMD EPYC).", "Our DFT code, PBEsol+U relaxation (24 atoms, 64 k-points, spin-polarised, 9 steps): 96 s on 16 vCPUs (Intel Xeon).", "Our DFT code, PBEsol+U single point with band energies, 3 runs (24 atoms, 150 k-points, spin-polarised): from 49 s (bands at 15 k-points) to 60 s (bands at 126 k-points) on 16 vCPUs (AMD EPYC), summing to 2.7 min.", "Our DFT code, PBEsol+U DFPT permittivity and Born charges with their ground state (24 atoms, 80 k-points, 96-point k-mesh for the field's response in a reduced basis, spin-polarised): 8.5 min on 16 vCPUs (AMD EPYC).", "phonopy, phonon spectrum and thermal properties from given force constants (12 atoms): 6 s on 4 vCPUs (AMD EPYC).", "phonopy, phonon density of states from given force constants (12 atoms): 3 s on 4 vCPUs (AMD EPYC).", "phonopy, phonon dispersion from given force constants (12 atoms): 1 s on 4 vCPUs (AMD EPYC).", "Together these used 163 vCPU-hours."]}}